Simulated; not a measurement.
{"formula": "CrFe2Ni5", "space_group": "I4/mmm", "property": "magnetic moments under pressure", "method": {"name": "r²SCAN, from cells of slightly less and more volume with the shape and atoms relaxed, at 0 K", "program": "dft", "known_error": "In our tests of r²SCAN on three strongly magnetic metals, the net moment's fall with pressure was within 12% of the measured one in two of them, but three times too small in YFe₂, and in 29 crystals whose d ln m/d ln V was 1 or more, another meta-GGA found no magnetic order in half, and typically differed by a factor of two in the rest."}, "notes": ["The remaining notes are on the crystal's structure and ground state.", "r²SCAN puts the magnetic metals Cr, Fe and Co too low in energy beside many of their compounds, so one that has been made can seem unstable, most of all where that element is among its competing phases.", "r²SCAN can give a metal moments that are too large, or that the real one lacks, and can choose the wrong order."], "structure": {"cell": {"a": 5.014, "c": 7.103}, "sites": [["Cr", "2a", 0, 0, 0], ["Fe", "4c", 0, 0.5, 0], ["Ni", "2b", 0, 0, 0.5], ["Ni", "8f", 0.25, 0.25, 0.25]], "relaxed_in": "r²SCAN", "starting_structure": "a calculated one from the Alexandria database"}, "values": {"log_moment_slope_with_log_volume": 0.73, "hydrostatic_bulk_modulus_GPa": 191}, "ground_state": {"method": "r²SCAN", "program": "dft", "energy_above_hull_meV_per_atom": 74, "magnetic_order": "ferrimagnetic"}, "notes_on_the_results": {"notes": ["With 2% less and more volume (steps of 0.02 in ln V), and the shape and atoms relaxed, in the same magnetic order, the pressure changes by +4.00 and −3.64 GPa, which is a bulk modulus of 191 GPa. Each 1% of volume changes a by 0.36% and c by 0.28%.", "The integral of the spin density's size, which is 1.62 μB per atom, changes by −1.46% when squeezed and by +1.45% when stretched, so d ln m/d ln V is 0.73. The net moment changes by −0.010 and +0.013 μB per formula unit."]}, "run_times": {"this_property": ["r²SCAN relaxation in a fixed cell, 5 runs (8 atoms, 10×10×10 k-mesh, spin-polarised, 1 step): 14 to 24 s each on 16 vCPUs (Intel Xeon), summing to 95 s."]}}